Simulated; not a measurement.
{"material": "amorphous SiO₂/largely crystalline HfO₂ with an oxide layer of 50% La and 50% Tm", "family": "dipole layers between amorphous silica and largely crystalline hafnia", "design": {"dopant": "La", "codopant": "Tm", "share": 50}, "added_cations_1e14_per_cm2": {"La": 3.63, "Tm": 3.63}, "method": "Learned potentials made this structure. NEP89 quenched the two films, and PET-MAD relaxed them, and then, with every mass set to 25 u, melted the middle of the stack at 5000 K, held it at 3200 K for 4.5 ps, cooled it to 1400 K in 9 ps and then to 100 K, and relaxed it. r²SCAN in our DFT code at 500 eV (PAW, Γ point, dipole correction) then relaxed it for up to 12 steps, towards 0.12 eV/Å. Atoms tagged 0 stayed where the potentials put them, and those tagged 2 moved as one body. The undoped stacks' and crystalline oxides' values were calculated beforehand in our DFT code, with the same PAW files. A threshold shift is the vacuum step of a blank, which is the same stack with a layer of HfO₂, less this stack's. The learned potential is poor for open 4f shells, so it melted Lu in place of Tm, and only the DFT relaxation tells the two apart. There Tm is trivalent, with its 4f electrons held in the core, so their levels are left out of the gap.", "check_against_measurements": "This method missed its check: for six elements, differences between mean shifts were 0.32 V off, where 0.25 was allowed and predicting no change gives 0.44. That supports a large change's direction, and not its size. The other quantities are unchecked. No measured shift was compared for Tm.", "limits": "There is no silicon channel, gate metal or fixed charge, and the layer was put at the interface by hand. The potentials have no explicit long-range electrostatics. PET-MAD's energies favour large dipoles more than r²SCAN's do, so it probably exaggerates differences between layers. The slab's free faces can set its gap. The melt's height is fixed by an assumed volume for each oxide, which the added thickness mostly repeats.", "note": "This is one small glass. Its step scatters from glass to glass by 0.6 to 1.2 V, depending on the layer, so only the mean of many is a prediction. A state's shares are as our DFT code divides it among the atoms, and another division would give other shares.", "caution": "Some of these results are doubtful; see the notes after them.", "zero_of_the_shifts": "The blank only adds HfO₂ to HfO₂, which should shift nothing, yet its vacuum step lies 0.26 ± 0.05 V from that of the stack with no layer, for an unknown cause. So the zero of these shifts is unsure by about that much, and those from the blank were mostly more negative than the measured ones.", "threshold_shift_of_all_cells_V": {"mean": -0.441, "standard_error": 0.075, "cells": 128, "mean_from_the_stack_with_no_layer": -0.177}, "r2SCAN": {"vacuum_step_hafnia_less_silica_eV": 0.568, "slab_gap_eV": 3.234, "highest_filled_state_shares": {"O": 0.95, "Si": 0.0, "Hf": 0.05, "La": 0.0, "Tm": 0.0}, "lowest_empty_state_shares": {"O": 0.61, "Si": 0.36, "Hf": 0.0, "La": 0.02, "Tm": 0.01}, "threshold_shift_V": -2.117, "largest_force_left_eV_per_angstrom": 0.102, "dopants": {"La": {"effective_coordination_number": 5.5, "oxygen_bond_angstrom": 2.448, "share_of_its_oxygens_on_Si": 0.44, "share_of_its_oxygens_on_Hf": 0.76}, "Tm": {"effective_coordination_number": 5.24, "oxygen_bond_angstrom": 2.205, "share_of_its_oxygens_on_Si": 0.35, "share_of_its_oxygens_on_Hf": 0.65}}, "Si_O_Si_bridges": 40, "oxygens_on_one_Si": 15, "O_O_bonds": 0}, "structure_from_the_learned_potentials": {"cell_angstrom": [10.5, 10.5, 30.0], "elements": "O O Si O O O O O O O Si O O O Si Si O O Si Si O O Si Si O O Si O Si Si O Si Si Si Si Si O Si Si O Si O Si O O O O O Si O O O O O O Si O O O O O O O Si O O Si O O O O O Hf O O Hf O O O O O Hf Hf Hf O Hf O O O O Hf O O O Hf O O Hf Hf O O O O O O O Hf O O O Hf Hf Hf O O O O O O O O Hf O O O Hf Hf Hf O Hf O Hf O O Hf O O O O Hf Hf Hf O O La Tm O O O O Tm Tm O La O La Tm O La O O O O O", "tags": "01011101001011010000100101111100011100000000010100001111011111011111100021121221221111222221221111221121121221112112212122112112122221121122122111111111111111111111", "positions_angstrom": [[8.918, 8.432, 8.644], [2.791, 9.47, 12.579], [9.775, 1.052, 7.41], [6.7, 9.361, 10.381], [0.334, 6.711, 9.858], [4.316, 1.435, 16.075], [4.837, 8.443, 8.242], [9.181, 2.25, 13.527], [6.283, 1.078, 8.858], [0.777, 1.049, 6.823], [5.071, 8.178, 16.542], [5.702, 6.305, 5.814], [1.156, 9.985, 10.512], [5.023, 6.547, 10.223], [7.134, 6.383, 6.686], [2.455, 9.126, 11.042], [3.78, 4.45, 5.559], [2.109, 9.531, 5.698], [1.842, 8.138, 6.54], [5.511, 2.351, 8.212], [4.56, 5.414, 12.554], [2.535, 3.349, 7.512], [4.111, 5.93, 6.209], [8.267, 4.763, 10.633], [6.579, 3.515, 7.989], [9.021, 8.418, 11.253], [0.598, 0.999, 10.167], [1.479, 5.848, 12.184], [1.911, 9.4, 14.025], [9.4, 7.491, 9.925], [4.159, 5.885, 7.833], [8.142, 3.76, 7.712], [2.794, 3.078, 9.082], [2.953, 1.753, 15.212], [1.698, 6.073, 10.6], [10.177, 2.931, 12.436], [8.94, 2.442, 7.111], [2.239, 0.499, 6.396], [9.228, 8.556, 7.053], [8.087, 7.658, 6.284], [5.133, 6.892, 8.676], [8.111, 5.044, 6.686], [3.501, 2.99, 6.248], [4.367, 2.756, 9.281], [4.866, 2.257, 6.738], [10.367, 1.621, 11.444], [2.849, 6.98, 5.89], [6.752, 4.699, 11.225], [3.508, 9.333, 8.571], [3.264, 0.193, 7.677], [6.653, 6.576, 8.228], [2.259, 8.384, 8.108], [8.371, 6.314, 10.242], [1.06, 3.398, 13.004], [3.612, 2.426, 13.879], [7.432, 8.589, 11.698], [0.204, 7.961, 6.596], [2.3, 4.645, 9.872], [5.565, 1.052, 11.52], [6.611, 7.254, 12.106], [5.851, 9.336, 15.681], [1.916, 5.375, 15.175], [8.663, 4.085, 9.222], [6.032, 0.296, 10.261], [3.693, 9.788, 10.119], [9.316, 4.171, 11.728], [5.698, 5.938, 11.594], [1.859, 1.932, 9.707], [7.167, 1.122, 14.786], [9.102, 10.183, 6.801], [2.8, 1.732, 5.465], [9.939, 0.973, 9.03], [10.299, 8.017, 24.108], [5.167, 5.494, 20.843], [8.504, 10.36, 20.91], [6.798, 2.769, 24.11], [1.7, 0.387, 20.911], [1.552, 4.063, 24.482], [3.299, 1.294, 22.721], [0.524, 7.523, 16.598], [10.297, 9.269, 22.524], [3.299, 2.768, 24.108], [4.861, 2.164, 17.873], [10.498, 4.21, 20.346], [9.887, 4.205, 18.4], [8.656, 2.508, 18.308], [8.549, 1.624, 24.535], [3.299, 6.545, 22.723], [6.8, 6.544, 22.722], [8.547, 9.312, 24.482], [8.549, 5.432, 23.01], [8.819, 9.715, 15.864], [10.3, 6.547, 22.719], [1.548, 1.622, 24.533], [9.913, 8.934, 17.434], [1.371, 5.557, 20.85], [8.591, 0.384, 18.249], [10.324, 0.25, 20.166], [3.299, 8.018, 24.11], [5.048, 1.622, 24.534], [4.631, 3.171, 19.843], [9.919, 2.15, 19.933], [10.298, 1.295, 22.722], [8.872, 8.011, 18.698], [6.958, 2.334, 17.057], [5.049, 6.872, 24.534], [5.839, 5.394, 16.878], [6.798, 9.268, 22.526], [10.298, 4.019, 22.528], [3.355, 1.131, 18.775], [6.658, 0.112, 20.066], [7.179, 0.233, 16.622], [6.8, 8.017, 24.109], [1.834, 5.138, 17.735], [8.489, 5.005, 20.836], [5.044, 4.063, 24.483], [8.545, 4.064, 24.484], [3.162, 7.006, 18.739], [6.799, 1.295, 22.722], [7.113, 2.209, 19.768], [8.551, 6.872, 24.535], [5.049, 0.182, 23.009], [9.588, 2.474, 16.535], [4.469, 6.732, 15.916], [3.298, 4.018, 22.524], [3.183, 1.919, 20.582], [6.503, 4.017, 20.417], [1.547, 0.182, 23.007], [7.41, 9.651, 12.897], [5.048, 5.432, 23.01], [5.048, 9.312, 24.483], [8.547, 0.183, 23.009], [6.798, 4.017, 22.526], [6.876, 4.893, 18.625], [2.467, 6.851, 16.747], [1.547, 9.313, 24.48], [5.856, 0.277, 18.181], [5.806, 8.813, 19.92], [3.299, 9.267, 22.525], [10.299, 2.768, 24.11], [0.599, 4.049, 16.554], [1.548, 5.433, 23.01], [1.547, 6.872, 24.534], [6.178, 7.417, 17.505], [5.225, 0.396, 13.764], [3.118, 5.079, 19.624], [0.69, 9.809, 18.658], [4.455, 4.083, 17.377], [2.517, 7.56, 10.645], [9.766, 4.839, 15.261], [9.025, 0.11, 13.894], [8.141, 3.26, 15.155], [2.238, 7.992, 14.7], [3.488, 9.181, 19.455], [6.792, 4.802, 15.367], [0.246, 6.604, 14.151], [2.859, 4.454, 13.414], [1.821, 3.229, 20.06], [7.218, 7.092, 19.788], [4.907, 0.578, 20.928], [0.326, 9.452, 13.715], [2.497, 0.222, 14.769], [1.833, 2.578, 15.972], [3.682, 8.792, 17.099]]}, "structure_after_r2SCAN": {"cell_angstrom": [10.5, 10.5, 30.0], "elements": "O O Si O O O O O O O Si O O O Si Si O O Si Si O O Si Si O O Si O Si Si O Si Si Si Si Si O Si Si O Si O Si O O O O O Si O O O O O O Si O O O O O O O Si O O Si O O O O O Hf O O Hf O O O O O Hf Hf Hf O Hf O O O O Hf O O O Hf O O Hf Hf O O O O O O O Hf O O O Hf Hf Hf O O O O O O O O Hf O O O Hf Hf Hf O Hf O Hf O O Hf O O O O Hf Hf Hf O O La Tm O O O O Tm Tm O La O La Tm O La O O O O O", "tags": "01011101001011010000100101111100011100000000010100001111011111011111100021121221221111222221221111221121121221112112212122112112122221121122122111111111111111111111", "positions_angstrom": [[8.918, 8.432, 8.644], [2.841, 9.568, 12.562], [9.775, 1.052, 7.41], [6.727, 9.378, 10.374], [0.375, 6.756, 9.834], [4.354, 1.548, 16.112], [4.837, 8.443, 8.242], [9.314, 2.366, 13.548], [6.283, 1.078, 8.858], [0.777, 1.049, 6.823], [5.085, 8.376, 16.535], [5.702, 6.305, 5.814], [1.173, 9.99, 10.488], [5.041, 6.545, 10.22], [7.134, 6.383, 6.686], [2.485, 9.163, 11.048], [3.78, 4.45, 5.559], [2.109, 9.531, 5.698], [1.842, 8.138, 6.54], [5.511, 2.351, 8.212], [4.606, 5.46, 12.563], [2.535, 3.349, 7.512], [4.111, 5.93, 6.209], [8.306, 4.775, 10.634], [6.579, 3.515, 7.989], [9.052, 8.44, 11.246], [0.599, 0.995, 10.168], [1.482, 5.902, 12.184], [1.958, 9.555, 14.006], [9.434, 7.512, 9.928], [4.159, 5.885, 7.833], [8.142, 3.76, 7.712], [2.794, 3.078, 9.082], [3.025, 1.899, 15.236], [1.719, 6.102, 10.608], [10.27, 2.957, 12.388], [8.94, 2.442, 7.111], [2.239, 0.499, 6.396], [9.228, 8.556, 7.053], [8.087, 7.658, 6.284], [5.133, 6.892, 8.676], [8.111, 5.044, 6.686], [3.501, 2.99, 6.248], [4.367, 2.756, 9.281], [4.866, 2.257, 6.738], [10.335, 1.592, 11.44], [2.849, 6.98, 5.89], [6.795, 4.731, 11.229], [3.508, 9.333, 8.571], [3.264, 0.193, 7.677], [6.653, 6.576, 8.228], [2.259, 8.384, 8.108], [8.425, 6.32, 10.234], [1.219, 3.356, 12.81], [3.72, 2.544, 13.901], [7.463, 8.624, 11.694], [0.204, 7.961, 6.596], [2.31, 4.664, 9.86], [5.618, 1.097, 11.512], [6.652, 7.281, 12.084], [5.901, 9.505, 15.66], [1.913, 5.552, 15.139], [8.663, 4.085, 9.222], [6.062, 0.312, 10.27], [3.71, 9.814, 10.105], [9.388, 4.178, 11.679], [5.739, 5.968, 11.594], [1.847, 1.94, 9.698], [7.234, 1.247, 14.715], [9.102, 10.183, 6.801], [2.8, 1.732, 5.465], [9.939, 0.973, 9.03], [10.134, 8.318, 24.033], [5.071, 5.767, 20.753], [8.346, 10.672, 20.836], [6.634, 3.07, 24.036], [1.521, 0.709, 20.82], [1.387, 4.364, 24.408], [3.134, 1.595, 22.646], [0.523, 7.667, 16.584], [10.132, 9.57, 22.45], [3.134, 3.069, 24.034], [4.944, 2.375, 17.902], [10.364, 4.476, 20.296], [9.846, 4.476, 18.325], [8.626, 2.777, 18.241], [8.384, 1.925, 24.46], [3.134, 6.846, 22.648], [6.635, 6.845, 22.648], [8.382, 9.614, 24.408], [8.384, 5.733, 22.935], [8.886, 9.878, 15.829], [10.135, 6.848, 22.644], [1.383, 1.923, 24.458], [9.95, 9.112, 17.419], [1.21, 5.845, 20.787], [8.768, 0.665, 18.176], [10.15, 0.491, 20.034], [3.134, 8.319, 24.035], [4.884, 1.923, 24.459], [4.48, 3.466, 19.775], [9.761, 2.435, 19.932], [10.133, 1.596, 22.647], [8.809, 8.357, 18.707], [7.021, 2.504, 16.921], [4.884, 7.173, 24.46], [5.874, 5.58, 16.787], [6.633, 9.569, 22.451], [10.133, 4.32, 22.453], [3.334, 1.382, 18.699], [6.479, 0.324, 20.077], [7.252, 0.407, 16.592], [6.635, 8.318, 24.035], [1.906, 5.296, 17.684], [8.332, 5.274, 20.771], [4.88, 4.364, 24.408], [8.38, 4.365, 24.41], [3.026, 7.266, 18.733], [6.634, 1.596, 22.648], [6.859, 2.444, 19.553], [8.386, 7.173, 24.46], [4.884, 0.483, 22.935], [9.637, 2.71, 16.51], [4.486, 6.929, 15.888], [3.134, 4.319, 22.45], [3.029, 2.18, 20.486], [6.38, 4.266, 20.352], [1.383, 0.484, 22.932], [7.457, 9.687, 12.883], [4.884, 5.734, 22.936], [4.883, 9.613, 24.408], [8.382, 0.484, 22.935], [6.634, 4.318, 22.452], [6.832, 5.106, 18.567], [2.485, 7.045, 16.728], [1.382, 9.614, 24.406], [5.938, 0.436, 18.12], [5.64, 9.044, 19.881], [3.134, 9.568, 22.451], [10.134, 3.069, 24.036], [0.633, 4.244, 16.507], [1.383, 5.734, 22.936], [1.383, 7.173, 24.46], [6.179, 7.608, 17.49], [5.252, 0.551, 13.796], [3.0, 5.348, 19.66], [0.724, 9.959, 18.653], [4.548, 4.195, 17.167], [2.549, 7.597, 10.657], [9.815, 4.995, 15.164], [9.067, 0.225, 13.841], [8.184, 3.427, 15.094], [2.277, 8.165, 14.713], [3.276, 9.444, 19.427], [6.903, 5.049, 15.301], [0.247, 6.823, 14.163], [2.869, 4.538, 13.433], [1.68, 3.505, 20.001], [7.097, 7.345, 19.747], [4.738, 0.846, 20.866], [0.382, 9.57, 13.653], [2.526, 0.387, 14.733], [1.878, 2.779, 15.885], [3.693, 8.99, 17.066]]}, "notes_on_the_results": {"known_limit": "Where our DFT code holds a lanthanide's 4f shell in the core, it uses pslibrary's PAW files with an added f projector. That projector was set by agreement with VASP, so a repeat in VASP isn't wholly independent. "}, "run_times": ["melt and quench of 2 cells with the learned potential PET-MAD, 64 runs (164 atoms): 2,121 to 5,505 s each on 4 vCPUs (AMD EPYC, Intel Xeon).", "r²SCAN relaxation in our DFT code, 128 runs (164 atoms): 119 to 1,366 s each on 16 vCPUs (AMD EPYC, Intel Xeon).", "HSE06 single point in our DFT code, 4 runs (164 atoms): 464 to 1,400 s each on 16 vCPUs (AMD EPYC, Intel Xeon)."]}